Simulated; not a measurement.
{"series": "Films of W(110) between two crystals of Cu(111)", "what_changes": "the film's thickness", "about": "These values are gathered from the members' own records, and the series may have further members that aren't given here. A pair of members is compared in the methods that have both. The methods disagree on it if two put it in opposite orders, each by more than any stated margin, and it's otherwise too close to tell if one is within that margin. Signs are counted likewise. A percentage is null where the mean size is within the margin. Agreement between methods doesn't show that they're right.", "quantities": [{"quantity": "the specific resistance at 300 K, in fΩ m²", "methods_and_checks": ["Landauer transmission at zero bias between perfect leads, by plane-wave DFT, with every method on one structure. The value is 1/G − (1/G₁ + 1/G₂)/2, where G₁ and G₂ are the ballistic conductances of the two leads alone. This method missed its lab check. On sharp joins of 27 pairs of elemental metals, the main method differed from the resistances measured in cold, mostly sputtered multilayers by a factor of 1.8 on average, with 16 too high, and several off by over threefold. A magnet counted by a quarter of the sum of its two spins' resistances. Without the 4 pairs that mix most in those samples the mean factor was 1.6. Where two pairs' measurements differ by over 75%, it ordered them rightly 83% of the time. Through a layer of h-BN it was many orders of magnitude under the one measurement, whose transferred sheet may not have been in clean contact. We found no usable measurement for a conducting liner, a residue or a compound's join."], "members": [{"member": "1 atomic plane of W(110)", "note": "9:7:9 cells of Cu:W:Cu, with their closest rows 7° apart and strains of up to 1.7%.", "r²SCAN": 0.764, "PBEsol": 0.736, "LAK": 0.842}, {"member": "2 atomic planes of W(110)", "note": "9:7:9 cells of Cu:W:Cu, with their closest rows 7° apart and strains of up to 1.7%.", "r²SCAN": 0.757, "PBEsol": 0.733, "LAK": 0.846}, {"member": "4 atomic planes of W(110)", "note": "9:7:9 cells of Cu:W:Cu, with their closest rows 7° apart and strains of up to 1.7%. Other forms, in r²SCAN: 2.42 (0.02 J/m² higher).", "r²SCAN": 2.45, "PBEsol": 2.19, "LAK": 2.83}, {"member": "7 atomic planes of W(110)", "note": "9:7:9 cells of Cu:W:Cu, with their closest rows 7° apart and strains of up to 1.7%.", "r²SCAN": 3.98, "PBEsol": 3.39, "LAK": 5.19}], "agreement": {"margin": 0.02, "all methods": {"on_each_member's_sign": {"agree": 4, "disagree": 0}, "on_each_pair's_order": {"agree": 5, "disagree": 0, "too_close_to_tell": 1}}, "PBEsol against r²SCAN": {"on_each_member's_sign": {"agree": 4, "disagree": 0}, "on_each_pair's_order": {"agree": 5, "disagree": 0, "too_close_to_tell": 1}, "mean_difference": -0.226, "mean_absolute_difference_as_percent_of_the_mean_size": 11.3, "mean_absolute_difference_in_changes_between_members_as_percent_of_their_mean_size": 17.0}, "LAK against r²SCAN": {"on_each_member's_sign": {"agree": 4, "disagree": 0}, "on_each_pair's_order": {"agree": 5, "disagree": 0, "too_close_to_tell": 1}, "mean_difference": 0.439, "mean_absolute_difference_as_percent_of_the_mean_size": 22.1, "mean_absolute_difference_in_changes_between_members_as_percent_of_their_mean_size": 32.5}}}, {"quantity": "the work of adhesion (the least, where several interfaces were parted), in J/m²", "methods_and_checks": ["Plane-wave DFT, at 0 K, with the other methods as single points. Works of adhesion missed our lab check, on 12 similar pairs, nearly all with Cu. Clean cells at 0 K differed from the measurements, most of which were made hot, by 99% of their size on average (10 too high)."], "members": [{"member": "1 atomic plane of W(110)", "note": "9:7:9 cells of Cu:W:Cu, with their closest rows 7° apart and strains of up to 1.7%.", "r²SCAN": 4.16, "PBEsol": 4.33, "RPBE": 3.4}, {"member": "2 atomic planes of W(110)", "note": "9:7:9 cells of Cu:W:Cu, with their closest rows 7° apart and strains of up to 1.7%.", "r²SCAN": 3.74, "PBEsol": 3.97, "RPBE": 2.98}, {"member": "4 atomic planes of W(110)", "note": "9:7:9 cells of Cu:W:Cu, with their closest rows 7° apart and strains of up to 1.7%.", "r²SCAN": 3.83, "PBEsol": 4.04, "RPBE": 3.09}, {"member": "7 atomic planes of W(110)", "note": "9:7:9 cells of Cu:W:Cu, with their closest rows 7° apart and strains of up to 1.7%.", "r²SCAN": 3.82, "PBEsol": 4.05, "RPBE": 3.1}], "agreement": {"margin": 0.05, "all methods": {"on_each_member's_sign": {"agree": 4, "disagree": 0}, "on_each_pair's_order": {"agree": 5, "disagree": 0, "too_close_to_tell": 1}}, "PBEsol against r²SCAN": {"on_each_member's_sign": {"agree": 4, "disagree": 0}, "on_each_pair's_order": {"agree": 5, "disagree": 0, "too_close_to_tell": 1}, "mean_difference": 0.21, "mean_absolute_difference_as_percent_of_the_mean_size": 5.4, "mean_absolute_difference_in_changes_between_members_as_percent_of_their_mean_size": 15.7}, "RPBE against r²SCAN": {"on_each_member's_sign": {"agree": 4, "disagree": 0}, "on_each_pair's_order": {"agree": 5, "disagree": 0, "too_close_to_tell": 1}, "mean_difference": -0.745, "mean_absolute_difference_as_percent_of_the_mean_size": 19.2, "mean_absolute_difference_in_changes_between_members_as_percent_of_their_mean_size": 11.0}}}]}